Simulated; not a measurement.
{"series": "Loss of X from WCl4X2 as a radical, in the gas", "what_changes": "the ligand X", "about": "These values are gathered from the members' own records, and the series may have further members that aren't given here. A pair of members is compared in the methods that have both. The methods disagree on it if two put it in opposite orders, each by more than any stated margin, and it's otherwise too close to tell if one is within that margin. Signs are counted likewise. A percentage is null where the mean size is within the margin. Agreement between methods doesn't show that they're right.", "quantities": [{"quantity": "the reaction's enthalpy at 298 K, in kJ/mol", "methods_and_checks": ["Single points, in Gaussian bases, on PBE0-D3(BJ) structures, with shared vibrational and spin–orbit terms. CCSD(T) is in a triple-zeta basis, with MP2's correction to quadruple zeta. A member may never have been made. The check that follows covers only the members that are marked as within it. On 30 measured transition metals' bond enthalpies (nearly all to F, Cl or methyl, and none of them to Zr or Hf), ωB97M-V is off by a mean of 18 kJ/mol (4.8%), and passes the marks that were set beforehand."], "members": [{"member": "WF2Cl4 (X = F)", "note": "It's within the check.", "ωB97M-V": 362.5, "PBE0-D3(BJ)": 373.4, "r²SCAN-D4": 415.5, "ωB97M(2)": 378.1, "CCSD(T)": 376.0}, {"member": "WCl4(NH2)2 (X = NH2, amido)", "note": "ωB97M-V's reaction energy is 28 kJ/mol below CCSD(T)'s 239 (both electronic), so the main value is unsure.", "ωB97M-V": 192.2, "PBE0-D3(BJ)": 203.7, "r²SCAN-D4": 215.2, "ωB97M(2)": 220.1, "CCSD(T)": 220.1}, {"member": "WCl4(NMe2)2 (X = NMe2, dimethylamido)", "note": "ωB97M-V's reaction energy is 52 kJ/mol below CCSD(T)'s 251 (both electronic), so the main value is unsure. ", "ωB97M-V": 181.3, "PBE0-D3(BJ)": 192.3, "r²SCAN-D4": 206.5, "ωB97M(2)": 227.5, "CCSD(T)": 233.2}, {"member": "WCl4(OH)2 (X = OH, hydroxo)", "ωB97M-V": 271.4, "PBE0-D3(BJ)": 283.8, "r²SCAN-D4": 311.6, "ωB97M(2)": 294.1, "CCSD(T)": 290.8}, {"member": "WCl4(OiPr)2 (X = OiPr, isopropoxo)", "note": "ωB97M-V's reaction energy is 39 kJ/mol below CCSD(T)'s 322 (both electronic), so the main value is unsure.", "ωB97M-V": 267.3, "PBE0-D3(BJ)": 279.2, "r²SCAN-D4": 302.9, "ωB97M(2)": 304.6, "CCSD(T)": 306.0}], "agreement": {"margin": 4.0, "all methods": {"on_each_member's_sign": {"agree": 5, "disagree": 0}, "on_each_pair's_order": {"agree": 8, "disagree": 2}}, "PBE0-D3(BJ) against ωB97M-V": {"on_each_member's_sign": {"agree": 5, "disagree": 0}, "on_each_pair's_order": {"agree": 10, "disagree": 0}, "mean_difference": 11.5, "mean_absolute_difference_as_percent_of_the_mean_size": 4.5, "mean_absolute_difference_in_changes_between_members_as_percent_of_their_mean_size": 0.9}, "r²SCAN-D4 against ωB97M-V": {"on_each_member's_sign": {"agree": 5, "disagree": 0}, "on_each_pair's_order": {"agree": 10, "disagree": 0}, "mean_difference": 35.4, "mean_absolute_difference_as_percent_of_the_mean_size": 13.9, "mean_absolute_difference_in_changes_between_members_as_percent_of_their_mean_size": 17.0}, "ωB97M(2) against ωB97M-V": {"on_each_member's_sign": {"agree": 5, "disagree": 0}, "on_each_pair's_order": {"agree": 8, "disagree": 2}, "mean_difference": 29.9, "mean_absolute_difference_as_percent_of_the_mean_size": 11.7, "mean_absolute_difference_in_changes_between_members_as_percent_of_their_mean_size": 17.2}, "CCSD(T) against ωB97M-V": {"on_each_member's_sign": {"agree": 5, "disagree": 0}, "on_each_pair's_order": {"agree": 8, "disagree": 2}, "mean_difference": 30.3, "mean_absolute_difference_as_percent_of_the_mean_size": 11.9, "mean_absolute_difference_in_changes_between_members_as_percent_of_their_mean_size": 21.8}}}, {"quantity": "the length of the bond that breaks, in Å", "methods_and_checks": ["Relaxed in PBE0-D3(BJ), in the DFT code. On 33 measured gas-phase bond lengths, PBE0-D3(BJ) is off by a mean of 0.009 Å (0.5%), and passes the marks that were set beforehand."], "members": [{"member": "WF2Cl4 (X = F)", "PBE0-D3(BJ)": 1.84}, {"member": "WCl4(NH2)2 (X = NH2, amido)", "PBE0-D3(BJ)": 1.957}, {"member": "WCl4(NMe2)2 (X = NMe2, dimethylamido)", "PBE0-D3(BJ)": 1.97}, {"member": "WCl4(OH)2 (X = OH, hydroxo)", "PBE0-D3(BJ)": 1.841}, {"member": "WCl4(OiPr)2 (X = OiPr, isopropoxo)", "PBE0-D3(BJ)": 1.819}]}]}